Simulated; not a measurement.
{"molecule": "RuClBr3", "what": "How tribromochlororuthenium ionises, takes up an electron and breaks into ions, in the gas", "formula": "Br3ClRu", "about": "Each species is calculated as one molecule in vacuum, in its lowest form found. Molecules are chosen to fill series, and some have never been made.", "series": ["The ions of MClBr3, in the gas", "The ions of RuCl₄₋ₙBrₙ, in the gas", "The ions of RuClBrₙ, in the gas", "Ions by the loss of Cl from MClBr3, in the gas", "Ions by the loss of Cl from RuCl₄₋ₙBrₙ, in the gas", "Ions by the loss of Cl from RuClBrₙ, in the gas", "Ions by the loss of Br from MClBr3, in the gas", "Ions by the loss of Br from RuCl₄₋ₙBrₙ, in the gas", "Ions by the loss of Br from RuClBrₙ, in the gas"], "method": {"program": "PySCF 2.15.1, with density fitting. Our own code converges most of its orbitals, by direct minimisation, moves the atoms, and does some of its sums in a faster order.", "structures": "Relaxed in ωB97X-D3(BJ) and def2-TZVP (def2-SVP on C and H past 12 atoms), with core potentials beyond Kr, and with diffuse s and p functions for an anion. Differences of its forces gave the harmonic vibrations. Hirshfeld's charges and spins rest on spherical, spin-restricted Hartree–Fock atoms in their ground configurations, with fractional fillings.", "search": "A neutral's shapes, conformers and spins were searched with the learned potential OrbMol-v2, and then with DFT. Each ion was relaxed in its likely spins, first in def2-SVP, from the neutral's structure, from forms that the potential proposed and, with up to 8 atoms, from stretched and bent ones. It's the lowest form that any start reached, even if its bonds changed. Other isomers weren't searched for, and may lie lower.", "energies": "Differences of single points on those structures, with all electrons and scalar relativity (X2C), in x2c-TZVPPall with diffuse s, p and d functions (on H, x2c-TZVPall with a diffuse s). Each electronic state is the lowest found in ωB97X-D3(BJ), and the other methods start from it. Open shells are unrestricted, and so is a singlet where that was found to lower it. The main method is ωB97M-V, whose VV10 term is added after convergence, and B2GP-PLYP is a double hybrid. Each species has the spin that is lowest in ωB97M-V, unless all three other functionals put another lower. PBE0, and r²SCAN more so, tend to spread a hole or an extra electron too widely, which makes such ions too stable. An anion counts only if it holds its electron, in ωB97M-V and at its own structure, since the energy of one that doesn't depends on the basis.", "CCSD(T)": "On BHandHLYP's determinant of the same state, in x2c-QZVPPall with diffuse s to f functions (on H, x2c-TZVPPall with diffuse s and p). The empty orbitals are cut to the natural ones with fillings over about 10⁻⁴, and MP2 adds the rest. The valence is correlated, with the outer core of groups 1 to 12 and the filled d shell of groups 13 and 14. It isn't extrapolated to a complete basis.", "shared_terms": "Every method's value includes the same spin–orbit shift, from two-component X2C with Boettger's screening, in a split-valence basis, with 30% exact and 70% non-collinear Slater exchange, whose spin part is scaled where a transition metal's spin would otherwise change. In tests that scaling itself lowered a state by up to 0.14 eV (2% of an ionisation energy), and which states had it isn't recorded. The shift can also miss much of a degenerate level's lowering, which matters most in small radicals of heavy metals. Adiabatic values and thresholds are for 0 K, with the same unscaled zero-point energies. Vertical ones have none. An affinity is positive where the anion lies below the neutral.", "neutrals_whose_search_was_refined_in_PBE0-D3(BJ)_in_dft": ["RuBr3"]}, "checks_against_measurements": ["On 24 measured vertical ionisation energies of transition metals' compounds (d⁰ and d¹⁰ halides and oxides, metallocenes and two carbonyls), ωB97M-V is off by a mean of 0.22 eV (2.3%), which passes the limit of 5% that was set beforehand, as do its trends. It had no case like this one, so this counts as unchecked.", "On 23 measured adiabatic ionisation energies of transition metals' compounds (small oxides, carbonyls, Cp compounds and three monofluorides), ωB97M-V is off by a mean of 0.22 eV (2.9%), which passes the limit of 5% that was set beforehand, as do its trends. It had no case like this one, so this counts as unchecked.", "On 36 measured adiabatic electron affinities of transition metals' compounds (mostly oxides and carbonyls, with only two halides), ωB97M-V is off by a mean of 0.20 eV (9.8%), which passes the limit of 12% that was set beforehand, as do its trends. It had no case like this one, so this counts as unchecked.", "On 14 measured vertical detachment energies (two thirds of them of metal halides' closed-shell anions), ωB97M-V is off by a mean of 0.13 eV (2.7%), but that is too few to judge. It gave no value for 1 more. Its mean signed error is -2.0%, and its largest is 0.22 eV. Its differences between related molecules are 17% off, and 5 of the 5 that are clearly not zero have the right sign. The other methods' mean errors are PBE0-D3(BJ) 11.1% on 14, r²SCAN-D4 15.0% on 14, B2GP-PLYP-D3(BJ) 5.4% on 14, CCSD(T) 1.2% on 14.", "On 16 measured thresholds of dissociative ionisation (of halomethanes, three hydrides and three carbonyls), ωB97M-V is off by a mean of 0.25 eV (2.1%), which passes the limit of 3% that was set beforehand, as do its trends. It had no case like this one, so this counts as unchecked.", "Vertical affinities and the other thresholds have no check of their own."], "check_of_the_search": "120 of these molecules, of up to 25 atoms, were drawn at random and calculated again from other starts, with twice the search. Of 63 main-group ones, 59 kept their ionisation energies and adiabatic affinity within 0.05 eV (about 0.5% of an ionisation energy), and in 1 a value changed by over 0.2 eV or only one search found the ion. Of 57 with a transition metal, 54 kept their ionisation energies and adiabatic affinity within 0.05 eV (about 0.5% of an ionisation energy), and in none a value changed by over 0.2 eV or only one search found the ion.", "check_in_a_second_code": "Psi4 1.11 repeated ωB97M-V's single points for 56 small molecules drawn at random, from its own first guess and with no search for the electronic state. Of 99 adiabatic ionisation energies and affinities, 88 agree within 0.02 eV (about 0.2% of an ionisation energy, or 1% of an affinity), and 9 differ by over 0.1 eV. In 8 of those Psi4's total energies are the higher, as they would be if it stopped in a higher state. The median difference is 0.3 meV. ", "doubts": ["Some of these results are doubtful; see the notes after them."], "ionisation": {"vertical_ionisation_energy": {"eV": {"ωB97M-V": 9.41, "PBE0-D3(BJ)": 9.03, "r²SCAN-D4": 8.71, "B2GP-PLYP-D3(BJ)": 8.8, "CCSD(T)": 9.08}, "agreement": "They agree on its sign, and span 0.70 eV (7% of ωB97M-V's).", "of_which_eV": {"spin–orbit": -0.02}}, "adiabatic_ionisation_energy": {"eV": {"ωB97M-V": 9.38, "PBE0-D3(BJ)": 9.01, "r²SCAN-D4": 8.75, "B2GP-PLYP-D3(BJ)": 8.81, "CCSD(T)": 9.12}, "agreement": "They agree on its sign, and span 0.63 eV (7% of ωB97M-V's).", "of_which_eV": {"zero-point": 0.01, "spin–orbit": -0.02}}, "the_ion's_relaxation_from_the_neutral's_structure_in_ωB97M-V_eV": -0.05, "the_orbital_that_is_emptied_in_ωB97M-V": {"percent_on": {"Ru 4d": 54, "Br 4p": 36, "Cl 3p": 9}, "rms_radius_Å": 1.9, "without_that_electron_it_is_a": "doublet"}}, "attachment": {"vertical_electron_affinity": {"eV": {"ωB97M-V": 3.16, "PBE0-D3(BJ)": 2.96, "r²SCAN-D4": 2.75, "B2GP-PLYP-D3(BJ)": 2.68, "CCSD(T)": 2.97}, "agreement": "They agree on its sign, and span 0.48 eV (15% of ωB97M-V's).", "of_which_eV": {"spin–orbit": 0.0}}, "adiabatic_electron_affinity": {"eV": {"ωB97M-V": 4.1, "PBE0-D3(BJ)": 3.95, "r²SCAN-D4": 3.81, "B2GP-PLYP-D3(BJ)": 3.61, "CCSD(T)": 4.02}, "agreement": "They agree on its sign, and span 0.49 eV (12% of ωB97M-V's).", "of_which_eV": {"zero-point": 0.01, "spin–orbit": -0.02}}, "anion's_vertical_detachment_energy": {"eV": {"ωB97M-V": 4.77, "PBE0-D3(BJ)": 4.34, "r²SCAN-D4": 4.08, "B2GP-PLYP-D3(BJ)": 4.35, "CCSD(T)": 4.51}, "agreement": "They agree on its sign, and span 0.69 eV (14% of ωB97M-V's).", "of_which_eV": {"spin–orbit": -0.02}}, "the_ion's_relaxation_from_the_neutral's_structure_in_ωB97M-V_eV": -0.96, "the_extra_electron's_orbital_in_the_relaxed_anion_in_ωB97M-V": {"percent_on": {"Ru 4d": 80, "Br 4p": 9, "Ru 5s": 7}, "rms_radius_Å": 1.4, "without_that_electron_it_is_a": "quintet"}}, "breaking": {"a_threshold_is": "The least energy that an electron has to bring, for two parts at rest in their lowest forms. An ion can appear later than that, since no barrier or rate of breaking is calculated, and attachment happens only at the molecule's resonances, which aren't calculated either. A negative threshold means that the step gives out energy. To break a bond into neutrals or an ion pair, an electron usually has to excite the molecule first, which can take several eV more than the energy given. Only the breaks that are listed were calculated, and another, such as one within a ligand or the loss of H2 or HX, may need less.", "breaks": [{"parts": [{"species": "RuBr3", "name": "ruthenium tribromide", "spins": {"RuBr3": "quartet", "RuBr3⁺": "triplet", "RuBr3⁻": "quintet"}, "in_ωB97M-V_eV": {"adiabatic ionisation energy": 9.3, "adiabatic electron affinity": 3.95}}, {"species": "Cl", "name": "chlorine atom", "spins": {"Cl": "doublet", "Cl⁺": "triplet", "Cl⁻": "singlet"}, "in_ωB97M-V_eV": {"adiabatic ionisation energy": 12.99, "adiabatic electron affinity": 3.59}}], "thresholds": [{"bond dissociation energy at 0 K": "RuClBr3 → RuBr3 + Cl", "eV": {"ωB97M-V": 2.46, "PBE0-D3(BJ)": 2.52, "r²SCAN-D4": 2.7, "B2GP-PLYP-D3(BJ)": 2.82, "CCSD(T)": 2.5}, "agreement": "They agree on its sign, and span 0.36 eV (15% of ωB97M-V's).", "of_which_eV": {"zero-point": -0.04, "spin–orbit": -0.04}}, {"dissociative ionisation": "e⁻ + RuClBr3 → RuBr3⁺ + Cl + 2 e⁻", "eV": {"ωB97M-V": 11.76, "PBE0-D3(BJ)": 11.58, "r²SCAN-D4": 11.55, "B2GP-PLYP-D3(BJ)": 11.65, "CCSD(T)": 11.6}, "agreement": "They agree on its sign, and span 0.21 eV (2% of ωB97M-V's).", "of_which_eV": {"zero-point": -0.03, "spin–orbit": -0.05}, "dissociation_energy_of_RuClBr3⁺_into_these_in_ωB97M-V_eV": 2.38}, {"dissociative ionisation": "e⁻ + RuClBr3 → RuBr3 + Cl⁺ + 2 e⁻", "eV": {"ωB97M-V": 15.45, "PBE0-D3(BJ)": 15.5, "r²SCAN-D4": 15.73, "B2GP-PLYP-D3(BJ)": 15.71, "CCSD(T)": 15.4}, "agreement": "They agree on its sign, and span 0.33 eV (2% of ωB97M-V's).", "of_which_eV": {"zero-point": -0.04, "spin–orbit": -0.01}, "dissociation_energy_of_RuClBr3⁺_into_these_in_ωB97M-V_eV": 6.07}, {"dissociative attachment": "e⁻ + RuClBr3 → RuBr3⁻ + Cl", "eV": {"ωB97M-V": -1.49, "PBE0-D3(BJ)": -1.13, "r²SCAN-D4": -0.74, "B2GP-PLYP-D3(BJ)": -0.84, "CCSD(T)": -1.35}, "agreement": "They agree on its sign, and span 0.75 eV (50% of ωB97M-V's).", "of_which_eV": {"zero-point": -0.06, "spin–orbit": -0.01}, "dissociation_energy_of_RuClBr3⁻_into_these_in_ωB97M-V_eV": 2.61}, {"dissociative attachment": "e⁻ + RuClBr3 → RuBr3 + Cl⁻", "eV": {"ωB97M-V": -1.12, "PBE0-D3(BJ)": -1.0, "r²SCAN-D4": -0.87, "B2GP-PLYP-D3(BJ)": -0.69, "CCSD(T)": -1.02}, "agreement": "They agree on its sign, and span 0.43 eV (38% of ωB97M-V's).", "of_which_eV": {"zero-point": -0.04, "spin–orbit": 0.0}, "dissociation_energy_of_RuClBr3⁻_into_these_in_ωB97M-V_eV": 2.98}, {"ion pair": "e⁻ + RuClBr3 → RuBr3⁺ + Cl⁻ + e⁻", "eV": {"ωB97M-V": 8.18, "PBE0-D3(BJ)": 8.07, "r²SCAN-D4": 7.98, "B2GP-PLYP-D3(BJ)": 8.14, "CCSD(T)": 8.08}, "agreement": "They agree on its sign, and span 0.20 eV (2% of ωB97M-V's).", "of_which_eV": {"zero-point": -0.03, "spin–orbit": -0.01}}]}, {"parts": [{"species": "RuClBr2", "name": "dibromochlororuthenium", "spins": {"RuClBr2": "quartet", "RuClBr2⁺": "triplet", "RuClBr2⁻": "quintet"}, "in_ωB97M-V_eV": {"adiabatic ionisation energy": 9.42, "adiabatic electron affinity": 3.91}}, {"species": "Br", "name": "bromine atom", "spins": {"Br": "doublet", "Br⁺": "triplet", "Br⁻": "singlet"}, "in_ωB97M-V_eV": {"adiabatic ionisation energy": 11.71, "adiabatic electron affinity": 3.23}}], "thresholds": [{"bond dissociation energy at 0 K": "RuClBr3 → RuClBr2 + Br", "eV": {"ωB97M-V": 1.84, "PBE0-D3(BJ)": 2.02, "r²SCAN-D4": 2.2, "B2GP-PLYP-D3(BJ)": 2.35, "CCSD(T)": 1.98}, "agreement": "They agree on its sign, and span 0.51 eV (28% of ωB97M-V's).", "of_which_eV": {"zero-point": -0.03, "spin–orbit": -0.15}}, {"dissociative ionisation": "e⁻ + RuClBr3 → RuClBr2⁺ + Br + 2 e⁻", "eV": {"ωB97M-V": 11.27, "PBE0-D3(BJ)": 11.18, "r²SCAN-D4": 11.13, "B2GP-PLYP-D3(BJ)": 11.28, "CCSD(T)": 11.17}, "agreement": "They agree on its sign, and span 0.15 eV (1% of ωB97M-V's).", "of_which_eV": {"zero-point": -0.02, "spin–orbit": -0.16}, "dissociation_energy_of_RuClBr3⁺_into_these_in_ωB97M-V_eV": 1.89}, {"dissociative ionisation": "e⁻ + RuClBr3 → RuClBr2 + Br⁺ + 2 e⁻", "eV": {"ωB97M-V": 13.55, "PBE0-D3(BJ)": 13.77, "r²SCAN-D4": 14.01, "B2GP-PLYP-D3(BJ)": 14.02, "CCSD(T)": 13.66}, "agreement": "They agree on its sign, and span 0.47 eV (3% of ωB97M-V's).", "of_which_eV": {"zero-point": -0.03, "spin–orbit": -0.2}, "dissociation_energy_of_RuClBr3⁺_into_these_in_ωB97M-V_eV": 4.18}, {"dissociative attachment": "e⁻ + RuClBr3 → RuClBr2⁻ + Br", "eV": {"ωB97M-V": -2.06, "PBE0-D3(BJ)": -1.6, "r²SCAN-D4": -1.21, "B2GP-PLYP-D3(BJ)": -1.3, "CCSD(T)": -1.85}, "agreement": "They agree on its sign, and span 0.85 eV (41% of ωB97M-V's).", "of_which_eV": {"zero-point": -0.05, "spin–orbit": -0.13}, "dissociation_energy_of_RuClBr3⁻_into_these_in_ωB97M-V_eV": 2.04}, {"dissociative attachment": "e⁻ + RuClBr3 → RuClBr2 + Br⁻", "eV": {"ωB97M-V": -1.39, "PBE0-D3(BJ)": -1.25, "r²SCAN-D4": -1.13, "B2GP-PLYP-D3(BJ)": -0.89, "CCSD(T)": -1.28}, "agreement": "They agree on its sign, and span 0.50 eV (36% of ωB97M-V's).", "of_which_eV": {"zero-point": -0.03, "spin–orbit": 0.01}, "dissociation_energy_of_RuClBr3⁻_into_these_in_ωB97M-V_eV": 2.72}, {"ion pair": "e⁻ + RuClBr3 → RuClBr2⁺ + Br⁻ + e⁻", "eV": {"ωB97M-V": 8.04, "PBE0-D3(BJ)": 7.92, "r²SCAN-D4": 7.81, "B2GP-PLYP-D3(BJ)": 8.04, "CCSD(T)": 7.91}, "agreement": "They agree on its sign, and span 0.23 eV (3% of ωB97M-V's).", "of_which_eV": {"zero-point": -0.02, "spin–orbit": 0.0}}]}], "notes": ["In ωB97M-V the lowest dissociative ionisation here is e⁻ + RuClBr3 → RuClBr2⁺ + Br + 2 e⁻, at 11.27 eV. It's the lowest in the other methods too.", "In ωB97M-V the lowest dissociative attachment here is e⁻ + RuClBr3 → RuClBr2⁻ + Br, at -2.06 eV. It's the lowest in the other methods too."]}, "structures": [{"species": "RuClBr3", "spin": "singlet", "spins_relaxed": ["singlet", "triplet", "quintet"], "electronic_energies_of_other_low_spins_over_this_one_eV": {"triplet": {"ωB97M-V": 0.29, "PBE0-D3(BJ)": 0.2, "r²SCAN-D4": 0.19, "B2GP-PLYP-D3(BJ)": 0.37}, "quintet": {"ωB97M-V": 0.33, "PBE0-D3(BJ)": 0.1, "r²SCAN-D4": 0.0, "B2GP-PLYP-D3(BJ)": 0.37}}, "starts_relaxed": {"by the learned potential": 54, "by DFT": 15}, "in_ωB97X-D3(BJ)": {"parts": [{"part": "Ru", "count": 1, "Hirshfeld_charge_e": 0.41}, {"part": "Cl", "count": 1, "distances_Å": {"Ru–Cl": 2.16}, "Hirshfeld_charge_e": -0.13}, {"part": "Br", "count": 3, "distances_Å": {"Ru–Br": 2.295}, "Hirshfeld_charge_e": -0.09}], "angles_degrees": {"Br–Ru–Br": [108], "Br–Ru–Cl": [111]}, "zero_point_energy_eV": 0.11, "harmonic_wavenumbers_cm⁻¹": "64 64 72 83 84 281 338 338 449", "atoms_Å": "Ru 0.000 0.000 0.000; Cl -0.563 1.621 -1.312; Br -0.997 0.223 2.055; Br 2.272 -0.055 0.324; Br -0.626 -2.032 -0.865"}}, {"species": "RuClBr3⁺", "spin": "doublet", "⟨S²⟩_in_ωB97M-V": 0.76, "spins_relaxed": ["doublet", "quartet"], "electronic_energies_of_other_low_spins_over_this_one_eV": {"quartet": {"ωB97M-V": 0.31, "PBE0-D3(BJ)": 0.21, "r²SCAN-D4": 0.16, "B2GP-PLYP-D3(BJ)": 0.42}}, "starts_relaxed": {"by the learned potential": 44, "by DFT": 19}, "in_ωB97X-D3(BJ)": {"parts": [{"part": "Ru", "count": 1, "Hirshfeld_charge_e": 0.53, "Hirshfeld_spin": 0.59}, {"part": "Cl", "count": 1, "distances_Å": {"Ru–Cl": 2.116}, "Hirshfeld_charge_e": 0.05, "Hirshfeld_spin": 0.09}, {"part": "Br", "count": 3, "distances_Å": {"Ru–Br": 2.249}, "Hirshfeld_charge_e": 0.14, "Hirshfeld_spin": 0.11}], "angles_degrees": {"Br–Ru–Br": [108], "Br–Ru–Cl": [108, 112, 113]}, "zero_point_energy_eV": 0.118, "harmonic_wavenumbers_cm⁻¹": "48 67 69 88 105 306 355 371 488", "atoms_Å": "Ru 0.000 0.000 0.000; Cl -0.519 1.594 -1.292; Br -0.917 0.208 2.043; Br 2.236 -0.014 0.248; Br -0.616 -2.002 -0.819"}}, {"species": "RuClBr3⁻", "spin": "quartet", "⟨S²⟩_in_ωB97M-V": 3.77, "spins_relaxed": ["doublet", "quartet", "sextet"], "electronic_energies_of_other_low_spins_over_this_one_eV": {"sextet": {"ωB97M-V": 0.1, "PBE0-D3(BJ)": 0.03, "r²SCAN-D4": 0.0, "B2GP-PLYP-D3(BJ)": 0.06}, "doublet": {"ωB97M-V": 0.27, "PBE0-D3(BJ)": 0.39, "r²SCAN-D4": 0.48, "B2GP-PLYP-D3(BJ)": 0.29}}, "starts_relaxed": {"by the learned potential": 66, "by DFT": 28}, "in_ωB97X-D3(BJ)": {"parts": [{"part": "Ru", "count": 1, "Hirshfeld_charge_e": 0.32, "Hirshfeld_spin": 2.44}, {"part": "Cl", "count": 1, "distances_Å": {"Ru–Cl": 2.273}, "Hirshfeld_charge_e": -0.33, "Hirshfeld_spin": 0.15}, {"part": "Br", "count": 3, "distances_Å": {"Ru–Br": 2.421}, "Hirshfeld_charge_e": -0.33, "Hirshfeld_spin": 0.14}], "angles_degrees": {"Br–Ru–Br": [91, 162], "Br–Ru–Cl": [91, 164]}, "zero_point_energy_eV": 0.096, "harmonic_wavenumbers_cm⁻¹": "22 103 104 105 139 195 243 281 353", "atoms_Å": "Ru 0.000 0.000 0.000; Cl -1.496 1.156 -1.261; Br -0.540 1.319 1.957; Br 2.028 -0.799 1.038; Br 0.070 -1.793 -1.625"}}], "notes_on_the_results": {"doubts": ["CCSD(T) is unsure, since its triples move it by 0.87 eV for e⁻ + RuClBr3 → RuBr3⁻ + Cl (and over 0.6 eV for 1 more threshold).", "The sextet of RuClBr3⁻ lies too close to its quartet to be sure of its spin.", "The methods disagree on the spin of RuBr3⁺: the quintet is lower in PBE0-D3(BJ), by up to 0.02 eV. The relaxed RuBr3⁺ is taken as the triplet in every method.", "The quintet of RuClBr2⁺ lies too close to its triplet to be sure of its spin.", "In the reference determinant of B2GP-PLYP-D3(BJ), RuClBr3⁻ at the neutral's structure is a mixture of spins (⟨S²⟩ is 0.99, against 0.75 for a pure doublet), which makes B2GP-PLYP-D3(BJ) less sure."]}, "run_times": ["search over shapes, conformers and spins, with the learned potential OrbMol-v2, 2 runs (4 to 5 atoms): 16 to 30 s each on 4 vCPUs (AMD EPYC, Intel Xeon).", "ωB97X-D3(BJ) relaxations of a neutral species, with its vibrations, and its single points in four functionals and with spin–orbit coupling, and its ions at that structure, its Hartree–Fock orbitals and its dipole in small fields, in PySCF, 2 runs (4 to 5 atoms): 1,059 to 5,670 s each on 8 vCPUs (AMD EPYC, Intel Xeon).", "CCSD(T) in a quadruple-zeta basis, in PySCF, 18 runs (4 to 5 atoms): 535 to 4,248 s each on 16 vCPUs (AMD EPYC, Intel Xeon).", "search over the ions' shapes, conformers and spins, with the learned potential OrbMol-v2, 3 runs (4 to 5 atoms): 27 to 31 s each on 4 vCPUs (AMD EPYC, Intel Xeon).", "ωB97X-D3(BJ) relaxations of a cation, with its vibrations, and its single points in four functionals and with spin–orbit coupling, in PySCF, 2 runs (4 to 5 atoms): 2,056 to 3,717 s each on 8 vCPUs (AMD EPYC).", "ωB97X-D3(BJ) relaxations of an anion, with its vibrations, and its single points in four functionals and with spin–orbit coupling, in PySCF, 2 runs (4 to 5 atoms): 1,768 to 5,343 s each on 8 vCPUs (AMD EPYC).", "ωB97X-D3(BJ) relaxations of a neutral species, with its vibrations, and its single points in four functionals and with spin–orbit coupling, and its ions at that structure, its Hartree–Fock orbitals and its dipole in small fields, in PySCF, 3 runs (1 to 4 atoms): 18 to 2,749 s each on 4 vCPUs (AMD EPYC).", "CCSD(T) in a quadruple-zeta basis, in PySCF, 6 runs (1 atoms): 6 to 16 s each on 4 vCPUs (AMD EPYC).", "ωB97X-D3(BJ) relaxations of a cation, with its vibrations, and its single points in four functionals and with spin–orbit coupling, in PySCF, 3 runs (1 to 4 atoms): 14 to 3,198 s each on 4 vCPUs (AMD EPYC).", "ωB97X-D3(BJ) relaxations of an anion, with its vibrations, and its single points in four functionals and with spin–orbit coupling, in PySCF, 3 runs (1 to 4 atoms): 13 to 2,146 s each on 4 vCPUs (AMD EPYC, Intel Xeon).", "a repeat of a neutral's Hartree–Fock orbitals, in PySCF (5 atoms): 29 s on 16 vCPUs (AMD EPYC)."]}